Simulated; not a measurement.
{"formula": "Ag3RuI2F6", "space_group": "C2/m", "property": "altermagnetism and spin splitting", "method": {"name": "r²SCAN", "program": "dft", "known_error": "Its classing of a given order agreed with a second analysis for all 137 antiferromagnets in our tests, so it is as sure as the calculated order and structure."}, "notes": ["The values leave out spin–orbit coupling.", "The remaining notes are on the crystal's structure and ground state.", "The magnetic orders were compared without spin–orbit coupling, which is strong on Ru, and can change which is lowest.", "r²SCAN can choose the wrong magnetic order, or give one to a crystal that really has none."], "caution": "The crystal's structure or ground state is in some doubt; see the notes after the results.", "values": {"is_altermagnet": false, "largest_spin_moment_within_a_sphere_μB": 1.56}, "structure": {"cell": {"a": 13.826, "b": 7.196, "c": 4.909, "beta": 91.54}, "sites": [["Ag", "2a", 0, 0, 0], ["Ag", "4f", 0.25, 0.25, 0.5], ["Ru", "2d", 0, 0.5, 0.5], ["I", "4i", 0.1915, 0, 0.1189], ["F", "4i", 0.3868, 0, 0.7034], ["F", "8j", 0.0564, 0.3133, 0.7198]], "relaxed_in": "r²SCAN", "starting_structure": "a calculated one from the Alexandria database"}, "ground_state": {"method": "r²SCAN", "program": "dft", "energy_above_hull_meV_per_atom": 0, "magnetic_order": "antiferromagnetic"}, "notes_on_the_results": {"notes": ["In the calculated order, spins are opposed in all of the Ru–Ru pairs at 4.91 Å. The real crystal's pattern can be another.", "It isn't an altermagnet, since a translation takes one spin's atoms to the other's, which makes the two spins' bands the same at every k-point. None of the orders that were searched is one.", "The remaining notes are on the crystal's structure and ground state.", "The ground state's band edges weren't searched for again with spin–orbit coupling, so its gap with that may be too wide.", "Without a U, the gap in r²SCAN of a compound with moments on an open d shell can be several times too narrow."]}}